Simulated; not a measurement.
{"formula": "TlInTe2", "space_group": "I4/mcm", "property": "phonon spectrum", "method": {"name": "harmonic phonons by finite displacements in r²SCAN+rVV10", "program": "The DFT code for the forces and phonopy 4.13 for the interpolation, with our own scripts for the force constants and sums", "known_error": "In our tests of r²SCAN on insulators without moments, the highest optical frequency at Γ, without any longitudinal shift, was typically 1.3% from the measured one (91 crystals) and the entropy at 298 K 1.2% (62), with nine in ten within about 6 and 4%, but one soft polar mode was 30% too low."}, "notes": ["The force constants are from frozen waves at 4 distinct wavevectors, on a superlattice that is at least 14 Å across.", "The LO–TO splitting is from Born charges and ε∞ found by perturbation theory with r²SCAN.", "The sums over the modes are given whether or not the crystal survives to each temperature, and leave out anharmonicity and thermal expansion.", "An instability between the calculated wavevectors could be missed, as could a weak one to a uniform strain.", "The Debye temperature is that of a Debye spectrum with the same mean frequency, and can lie far from the usual one, which rests on the sound waves.", "The dispersion's lines are in the reciprocal axes of the conventional cell, and run from Γ up to the wave that doubles the primitive cell. A point with * is interpolated, which is least sure for the lowest branches, and can make a real mode imaginary. At ζ = 0 the longitudinal modes have their shift for that direction.", "Wavevectors q are in the reciprocal axes of the conventional cell.", "The vibrations are calculated without spin–orbit coupling, which can shift them with such heavy atoms.", "The remaining notes are on the crystal's structure and ground state.", "Without spin–orbit coupling, a narrow gap in r²SCAN+rVV10 of a compound of Sb, Te, Hg or Tl can be too wide as well as too narrow."], "structure": {"cell": {"a": 8.524, "c": 7.22}, "sites": [["Tl", "4a", 0, 0, 0.25], ["In", "4b", 0, 0.5, 0.25], ["Te", "8h", 0.1803, 0.6803, 0]], "relaxed_in": "r²SCAN+rVV10", "starting_structure": "a measured one from the Crystallography Open Database"}, "values": {"has_imaginary_modes": false, "highest_frequency_cm-1": 189, "optical_frequencies_at_gamma_cm-1": [22, 29, 29, 34, 39, 39, 50, 50, 72, 75, 75, 75, 90, 109, 130, 139, 139, 143, 161, 161, 189], "frequencies_at_zone_boundary_cm-1": {"q = (1/2, 1/2, 0)": [16, 25, 28, 30, 32, 37, 47, 49, 50, 52, 56, 65, 71, 78, 82, 90, 108, 130, 137, 141, 146, 160, 174, 188], "q = (0, 0, 1)": [18, 26, 26, 33, 33, 46, 50, 50, 57, 57, 57, 58, 75, 75, 80, 92, 115, 131, 137, 137, 148, 170, 170, 186], "q = (1/2, 0, 1/2)": [27, 27, 30, 30, 42, 42, 47, 47, 50, 50, 63, 63, 70, 70, 77, 77, 121, 121, 139, 139, 165, 165, 174, 174]}, "dispersion_cm-1": {"(ζ, 0, 0)": {"ζ = 0": [0, 0, 0, 22, 29, 29, 34, 39, 46, 50, 50, 72, 75, 75, 89, 89, 109, 130, 139, 139, 143, 161, 172, 189], "ζ = 1/4*": [10, 12, 23, 25, 29, 30, 37, 43, 44, 50, 51, 70, 75, 75, 87, 90, 109, 130, 138, 139, 144, 162, 172, 189], "ζ = 1/2*": [14, 22, 28, 29, 36, 38, 42, 46, 49, 50, 52, 66, 74, 75, 84, 91, 111, 130, 137, 138, 146, 166, 171, 188], "ζ = 3/4*": [16, 27, 27, 30, 34, 44, 49, 51, 53, 53, 54, 61, 75, 75, 81, 92, 113, 131, 137, 138, 148, 169, 170, 186], "ζ = 1": [18, 26, 26, 33, 33, 46, 50, 50, 57, 57, 57, 58, 75, 75, 80, 92, 115, 131, 137, 137, 148, 170, 170, 186]}, "(ζ, ζ, 0)": {"ζ = 0": [0, 0, 0, 22, 29, 29, 34, 39, 46, 50, 50, 72, 75, 75, 89, 89, 109, 130, 139, 139, 143, 161, 172, 189], "ζ = 1/8*": [8, 8, 17, 23, 29, 29, 36, 39, 47, 50, 51, 71, 74, 77, 87, 90, 109, 130, 138, 139, 144, 161, 172, 189], "ζ = 1/4*": [13, 16, 28, 29, 30, 32, 36, 41, 49, 49, 53, 69, 72, 79, 84, 90, 109, 130, 137, 140, 145, 160, 173, 188], "ζ = 3/8*": [15, 22, 28, 30, 34, 35, 43, 46, 49, 51, 55, 67, 71, 80, 81, 90, 109, 130, 137, 141, 146, 160, 174, 188], "ζ = 1/2": [16, 25, 28, 30, 32, 37, 47, 49, 50, 52, 56, 65, 71, 78, 82, 90, 108, 130, 137, 141, 146, 160, 174, 188]}, "(0, 0, ζ)": {"ζ = 0": [0, 0, 0, 29, 29, 34, 35, 39, 39, 50, 50, 72, 75, 75, 75, 89, 109, 130, 139, 139, 161, 161, 171, 189], "ζ = 1/4*": [10, 10, 31, 31, 31, 37, 43, 43, 44, 50, 50, 70, 74, 74, 74, 77, 115, 127, 139, 139, 162, 162, 173, 184], "ζ = 1/2*": [14, 14, 34, 34, 38, 46, 48, 48, 51, 51, 58, 69, 69, 70, 74, 74, 121, 122, 139, 139, 165, 165, 172, 178], "ζ = 3/4*": [21, 21, 27, 34, 34, 48, 49, 49, 54, 55, 55, 62, 75, 75, 76, 86, 116, 128, 138, 138, 157, 169, 169, 183], "ζ = 1": [18, 26, 26, 33, 33, 46, 50, 50, 57, 57, 57, 58, 75, 75, 80, 92, 115, 131, 137, 137, 148, 170, 170, 186]}}, "density_of_states": {"bin_width_cm-1": 10, "percent_of_modes": [0, 3, 10, 10, 13, 9, 6, 12, 3, 1, 0, 3, 4, 8, 2, 1, 7, 4, 3]}, "mean_frequency_cm-1": 83, "mean_frequency_by_element_cm-1": {"Tl": 36, "In": 113, "Te": 92}, "debye_temperature_of_the_mean_frequency_K": 160, "widest_gap_cm-1": 16, "branch_groups": [{"branches": 16, "range_cm-1": [0, 92], "kinetic_energy_percent": {"Te": 47, "Tl": 37, "In": 16}}, {"branches": 8, "range_cm-1": [108, 189], "kinetic_energy_percent": {"Te": 57, "In": 43}}], "zero_point_energy_meV_per_atom": 15.5, "vibrational_free_energy_meV_per_atom": {"50 K": 12, "100 K": 1, "200 K": -36, "298 K": -85, "600 K": -281, "1000 K": -602}, "vibrational_entropy_J_per_K_mol_atoms": {"50 K": 14.2, "100 K": 27.4, "200 K": 43.4, "298 K": 53.1, "600 K": 70.3, "1000 K": 83.0}, "isochoric_heat_capacity_J_per_K_mol_atoms": {"50 K": 16.1, "100 K": 21.6, "200 K": 24.0, "298 K": 24.5, "600 K": 24.8, "1000 K": 24.9}, "isochoric_specific_heat_at_298_K_J_per_g_K": 0.171, "mean_on_site_force_constant_N_per_m": {"Tl": 19, "In": 107, "Te": 78}, "rms_displacement_along_one_axis_at_298_K_Å": {"Tl": 0.202, "In": 0.137, "Te": 0.131}, "rms_displacement_along_one_axis_at_0_K_Å": {"Tl": 0.051, "In": 0.044, "Te": 0.044}, "rms_displacement_by_axis_at_298_K_Å": {"Tl": {"c": 0.199, "perpendicular to c": 0.204}, "In": {"c": 0.108, "perpendicular to c": 0.149}, "Te": {"c": 0.129, "perpendicular to c": 0.132}}}, "measured": ["Measured: Debye temperature 148 K (TlSe type)."], "ground_state": {"method": "r²SCAN+rVV10", "program": "dft", "energy_above_hull_meV_per_atom": 0, "magnetic_order": "none"}, "notes_on_the_results": {"notes": ["The optical frequencies at Γ are without the shift of the longitudinal modes, which takes none above the highest.", "The zone's boundary is listed only where a wave doubles the cell. The softest mode there has 98% of its kinetic energy on Tl, and moves the atoms mostly along c. Tl moves furthest."]}, "run_times": {"this_property": ["r²SCAN+rVV10 single point (8 atoms, 6×6×6 k-mesh): 16 s on 4 vCPUs (AMD EPYC).", "r²SCAN+rVV10 single point, 19 runs: from 16 s (8 atoms, 6×6×6 k-mesh) to 52 s (16 atoms, 108 k-points) on 16 vCPUs (AMD EPYC), summing to 11 min.", "r²SCAN DFPT permittivity and Born charges with their ground state (8 atoms, 5×5×5 k-mesh, further k-points of its own for the field's response): 53 s on 4 vCPUs (AMD EPYC 9R45).", "phonopy, phonon spectrum and thermal properties from given force constants (8 atoms): 2 s on 4 vCPUs (AMD EPYC).", "phonopy, phonon density of states from given force constants (8 atoms): 2 s on 4 vCPUs (AMD EPYC).", "phonopy, phonon dispersion from given force constants (8 atoms): 2 s on 4 vCPUs (AMD EPYC).", "Together these used 3.0 vCPU-hours."]}}